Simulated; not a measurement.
{"formula": "BaNi2Sc8O15", "space_group": "Cmc2_1", "property": "Bader charges", "method": {"name": "r²SCAN+U (U = 2.4 eV on Ni), with Bader's analysis of the density", "program": "our DFT code", "known_error": "In our tests on over 100 crystals, our DFT code's and VASP's mean charges of an element differed by 0.01 e in the median, and by about 0.3 e at most, in perchlorates, where our DFT code's match a calculation with all the electrons."}, "notes": ["Sites are numbered by element in the order of the structure's list, and are given only where an element's atoms differ by 0.05 e or more.", "A Bader charge is not an oxidation state: in a salt it's usually smaller, and in an alloy it also counts how the atoms share the space.", "Our own script averages the atoms' charges, and gives any maximum of the density on a bond between two like atoms of a non-metal or metalloid to those atoms.", "The remaining notes are on the crystal's structure and ground state.", "In our tests on oxides of divalent Mn or Ni, the gap in r²SCAN with a U was mostly too narrow, by up to 1.8 eV.", "r²SCAN+U can choose the wrong magnetic order, or give one to a crystal that really has none."], "caution": "The crystal's structure or ground state is in some doubt; see the notes after the results.", "values": {"mean_charges_e": {"Ba": 1.64, "Ni": 1.26, "Sc": 2.07, "O": -1.38}, "charges_of_unlike_sites_e": {"Sc1": 2.08, "Sc2": 2.11, "Sc3": 2.07, "Sc4": 2.08, "Sc5": 2.05, "O1": -1.38, "O2": -1.47, "O3": -1.38, "O4": -1.37, "O5": -1.38, "O6": -1.38, "O7": -1.39, "O8": -1.39, "O9": -1.36}, "mean_basin_volumes_Å3": {"Ba": 24.6, "Ni": 8.8, "Sc": 8.3, "O": 13.6}}, "structure": {"cell": {"a": 11.98, "b": 10.741, "c": 9.735}, "sites": [["Ba", "4a", 0, 0.2249, 0.0076], ["Ni", "8b", 0.2442, 0.088, 0.1008], ["Sc", "4a", 0, 0.0645, 0.353], ["Sc", "4a", 0, 0.4386, 0.6262], ["Sc", "8b", 0.13, 0.3319, 0.3429], ["Sc", "8b", 0.1322, 0.1632, 0.637], ["Sc", "8b", 0.2365, 0.4125, 0.8744], ["O", "4a", 0, 0.1003, 0.7518], ["O", "4a", 0, 0.2468, 0.4853], ["O", "4a", 0, 0.395, 0.2236], ["O", "8b", 0.1257, 0.4819, 0.4825], ["O", "8b", 0.1283, 0.015, 0.4917], ["O", "8b", 0.1277, 0.3383, 0.7278], ["O", "8b", 0.1294, 0.1583, 0.2456], ["O", "8b", 0.2457, 0.248, 0.4874], ["O", "8b", 0.247, 0.4318, 0.2384]], "relaxed_in": "r²SCAN+U (U = 2.4 eV on Ni)", "starting_structure": "a calculated one from the Materials Project"}, "ground_state": {"method": "r²SCAN+U", "program": "our DFT code", "energy_above_hull_meV_per_atom": 13, "magnetic_order": "antiferromagnetic", "kind_of_order_is_decided_in_this_method": false}, "notes_on_the_results": {"notes": ["The remaining notes are on the crystal's structure and ground state.", "The magnetic order is undecided, since the lowest states are too close to rank with confidence.", "The gap depends on the order: in r²SCAN+U and on the same k-points, another state, with a net moment of 2.0 μB per formula unit, has a gap that is 0.12 eV narrower."]}, "run_times": {"this_property": ["Our DFT code, r²SCAN+U single point with Bader charges (52 atoms, 72 k-points, spin-polarised): 6.6 min on 16 vCPUs (Intel Xeon)."]}}